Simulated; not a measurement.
{"formula": "Cs3RbOCl2", "space_group": "Immm", "property": "electric field gradients and quadrupole couplings", "method": {"name": "r²SCAN+rVV10", "program": "dft", "known_error": "In our tests on 74 crystals, 83 quadrupole couplings of various elements lay typically 10% from the measured ones, and within 25% four times in five, though small ones can be far off."}, "notes": ["The gradients are for atoms at rest. Vzz is the tensor's principal value of largest size. A coupling is the size of eQVzz/h, for the isotope's tabulated quadrupole moment Q (Stone, IAEA, INDC(NDS)-0833, 2021). A site's number counts its element's sites in the structure's order."], "caution": "Some of these results are doubtful; see the notes after them.", "values": {"sites": {"Cs1": {"Vzz_1e21_V_per_m2": -29.8, "asymmetry": 0.25, "isotope": "133Cs", "quadrupole_coupling_size_MHz": 2.47, "highest_NQR_line_MHz": 0.527}, "Cs2": {"Vzz_1e21_V_per_m2": -18.4, "asymmetry": 0.07, "isotope": "133Cs", "quadrupole_coupling_size_MHz": 1.52, "highest_NQR_line_MHz": 0.326}, "Rb": {"Vzz_1e21_V_per_m2": -20.1, "asymmetry": 0.2, "isotope": "87Rb", "quadrupole_coupling_size_MHz": 64.8, "highest_NQR_line_MHz": 32.6}, "O": {"Vzz_1e21_V_per_m2": -1.8, "asymmetry": 0.15, "isotope": "17O", "quadrupole_coupling_size_MHz": 1.11, "highest_NQR_line_MHz": 0.333}, "Cl": {"Vzz_1e21_V_per_m2": -1.46, "asymmetry": 0.9, "Vzz_axis": "along c (towards a neighbouring Cs)", "isotope": "35Cl", "quadrupole_coupling_size_MHz": 2.88, "highest_NQR_line_MHz": 1.62}}}, "structure": {"cell": {"a": 5.406, "b": 5.592, "c": 17.289}, "sites": [["Cs", "2a", 0, 0, 0], ["Cs", "4j", 0.5, 0, 0.3409], ["Rb", "2c", 0.5, 0.5, 0], ["O", "2d", 0.5, 0, 0.5], ["Cl", "4j", 0.5, 0, 0.135]], "relaxed_in": "r²SCAN+rVV10", "starting_structure": "a calculated one from the Alexandria database"}, "ground_state": {"method": "r²SCAN+rVV10", "program": "dft", "energy_above_hull_meV_per_atom": 58, "magnetic_order": "none"}, "notes_on_the_results": {"notes": ["By Löwdin's projections, Cl's p orbital along the axis of Vzz holds 1.86 electrons, and the two across it 1.85 each on average. These counts move charge from anions to cations, so they compare only between sites with like neighbours, and to about 0.03 electron. In our tests an imbalance of under 0.2 electron followed the gradient poorly.", "Where the asymmetry is near 1, Vzz's sign and axis say little.", "The remaining notes are on the crystal's structure and ground state.", "At its size, the gap in r²SCAN+rVV10 is typically 20 to 40% too narrow, by our tests, and can be under half the real one."]}, "run_times": {"this_property": ["r²SCAN+rVV10 single point with electric field gradients (7 atoms, 147 k-points): 21 s on 4 vCPUs (Intel Xeon).", "r²SCAN+rVV10 single point (7 atoms, 147 k-points): 26 s on 4 vCPUs (Intel Xeon).", "Together these used 3.1 vCPU-minutes."]}}